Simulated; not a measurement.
{"formula": "K3AuGe4", "space_group": "Pmmn", "property": "dielectric response", "method": {"name": "r²SCAN perturbation theory, at 0 K", "program": "dft", "known_error": "In our tests against measurements, in r²SCAN, electronic permittivities over 5, in transition metals' compounds, were typically 16% too high (12 crystals), and static ones under 20 in those compounds were 13% off (10, mostly measured at room temperature)."}, "notes": ["In our tests on crystals that have gaps under 1.5 eV and no Pb or Bi, the electronic permittivity was up to 40% off.", "The indices and the reflectance, at normal incidence, hold well below the gap and above the vibrations, and the polarisability is by Clausius and Mossotti's relation. A single permittivity is a mean over directions, and the single index and the reflectance follow from the mean electronic permittivity. The principal indices are listed lowest first, and the birefringence is their spread.", "Tensors have x along a and y in the plane of a and b, and a Born tensor is that of the atom at its site's listed position, with a row for each direction of the field. An element's sites are numbered in the structure's order.", "The listed frequencies are harmonic, at Γ and transverse, with each degenerate set given once. Stability away from Γ wasn't calculated.", "The values leave out spin–orbit coupling.", "The remaining notes are on the crystal's structure and ground state.", "In an intermetallic compound, boride, carbide or silicide of a transition metal, the gap in r²SCAN can be too wide as well as too narrow."], "caution": "Some of these results are doubtful; see the notes after them.", "values": {"static_permittivity": 12.9, "electronic_permittivity": 8.77, "ionic_permittivity": 4.12, "refractive_index": 2.96, "principal_refractive_indices": [2.331, 2.527, 3.809], "birefringence": 1.478, "reflectance_below_the_gap": 0.245, "electronic_polarisability_Å3_per_formula_unit": 41.9, "static_permittivity_tensor": [[9.93, 0, 0], [0, 11.0, 0], [0, 0, 17.8]], "electronic_permittivity_tensor": [[6.38, 0, 0], [0, 5.43, 0], [0, 0, 14.5]], "born_charges_e": [{"site": "K1", "mean": 1.34, "tensor": [[1.73, 0, 0], [0, 0.96, 0], [0, 0, 1.34]]}, {"site": "K2", "mean": 1.08, "tensor": [[0.99, 0, 0], [0, 1.41, 0.07], [0, 0.16, 0.85]]}, {"site": "Au", "mean": -0.14, "tensor": [[-0.67, 0, 0], [0, -0.67, 0], [0, 0, 0.91]]}, {"site": "Ge1", "mean": -0.77, "tensor": [[-0.44, 0, 0], [0, -1.01, 0.04], [0, -0.31, -0.88]]}, {"site": "Ge2", "mean": -0.91, "tensor": [[-1.08, 0, 0.12], [0, -0.55, 0], [-0.42, 0, -1.1]]}], "infrared_active_frequencies_cm-1": [47, 49, 72, 76, 77, 80, 97, 109, 121, 126, 127, 141, 147, 198, 203, 203, 207, 264], "permittivity_that_each_adds": [1.33, 0.03, 0.08, 0.42, 0.73, 0.02, 0.0, 0.72, 0.0, 0.33, 0.17, 0.24, 0.02, 0.0, 0.0, 0.0, 0.0, 0.0], "other_optical_frequencies_cm-1": [26, 30, 40, 41, 45, 50, 58, 68, 70, 79, 93, 99, 99, 100, 114, 120, 124, 128, 129, 132, 170, 173, 199, 203, 204, 207, 263], "highest_polar_longitudinal_frequency_cm-1": 264}, "structure": {"origin_choice": 2, "cell": {"a": 6.688, "b": 11.918, "c": 6.104}, "sites": [["K", "2a", 0.25, 0.25, 0.0761], ["K", "4e", 0.25, 0.0139, 0.6678], ["Au", "2b", 0.25, 0.75, 0.812], ["Ge", "4e", 0.25, 0.6346, 0.1744], ["Ge", "4f", 0.5462, 0.25, 0.5557]], "relaxed_in": "r²SCAN", "starting_structure": "a measured one from the Crystallography Open Database"}, "ground_state": {"method": "r²SCAN", "program": "dft", "energy_above_hull_meV_per_atom": 0, "magnetic_order": "none"}, "notes_on_the_results": {"notes": ["The k-mesh may be coarse for the vibrations. It wasn't refined further, since a small error in their forces would change the static permittivity by under 4%.", "The least direct gap is only 1.08 eV in r²SCAN, whose gaps are usually too narrow, so the electronic permittivity and the figures that grow with it may be too large. In our tests r²SCAN's ε∞ was 7% above measurement in GaAs, but 29% in Cu₂O, whose band edge has d states.", "Of the 4.12 that the ions add to the mean permittivity, 1.33 comes from the vibration at 47 cm⁻¹ (kinetic energy 91% K), 0.73 from that at 77 cm⁻¹ (76% K and 21% Au) and 0.72 from that at 109 cm⁻¹ (70% K and 29% Ge). The polar vibrations' mean frequency, weighted by what each adds and taken over inverse squares, is 66 cm⁻¹.", "The lowest optical vibration's kinetic energy is 58% Au and 33% Ge, and the highest one's 99% Ge.", "The structure's symmetry forbids piezoelectricity."]}, "run_times": {"this_property": ["r²SCAN DFPT Γ-point phonons, permittivity and Born charges with their ground state (16 atoms, 48 k-points, 224-point k-mesh for the density and further k-points of its own for the field's response): 5.7 min on 16 vCPUs (AMD EPYC)."]}}